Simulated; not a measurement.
{"formula": "VFe4", "space_group": "P4_2/m", "property": "Bader charges", "method": {"name": "r²SCAN, with Bader's analysis of the density", "program": "our DFT code", "known_error": "In our tests on over 100 crystals, our DFT code's and VASP's mean charges of an element differed by 0.01 e in the median, and by about 0.3 e at most, in perchlorates, where our DFT code's match a calculation with all the electrons."}, "notes": ["Sites are numbered by element in the order of the structure's list, and are given only where an element's atoms differ by 0.05 e or more.", "A Bader charge is not an oxidation state: in a salt it's usually smaller, and in an alloy it also counts how the atoms share the space.", "Our own script averages the atoms' charges, and gives any maximum of the density on a bond between two like atoms of a non-metal or metalloid to those atoms.", "Electrons between the atoms, as in an electride, count as an atom's unless the density has a maximum there.", "The remaining notes are on the crystal's structure and ground state.", "r²SCAN puts the magnetic metals Cr, Fe and Co too low in energy beside many of their compounds, so one that has been made can seem unstable, most of all where that element is among its competing phases.", "r²SCAN can give a metal moments that are too large, or that the real one lacks, and can choose the wrong order."], "structure": {"cell": {"a": 6.445, "c": 5.734}, "sites": [["V", "4j", 0.2043, 0.399, 0], ["Fe", "2a", 0, 0, 0], ["Fe", "2f", 0.5, 0.5, 0.25], ["Fe", "4j", 0.3981, 0.802, 0], ["Fe", "8k", 0.0979, 0.7001, 0.2508]], "relaxed_in": "r²SCAN", "starting_structure": "a calculated one from the Open Quantum Materials Database"}, "values": {"mean_charges_e": {"V": 0.85, "Fe": -0.21}, "charges_of_unlike_sites_e": {"Fe1": -0.03, "Fe2": -0.35, "Fe3": -0.12, "Fe4": -0.27}, "mean_basin_volumes_Å3": {"V": 10.2, "Fe": 12.3}}, "ground_state": {"method": "r²SCAN", "program": "our DFT code", "energy_above_hull_meV_per_atom": 6, "magnetic_order": "ferrimagnetic"}, "run_times": {"this_property": ["Our DFT code, r²SCAN single point with Bader charges (20 atoms, 360 k-points, spin-polarised): 2.5 min on 16 vCPUs (Intel Xeon)."]}}